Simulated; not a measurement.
{"formula": "EuLu2S3", "space_group": "P-3m1", "property": "relaxed structure and formation energy", "method": {"name": "r²SCAN", "program": "dft", "known_error": "On compounds other than oxides and halides in our tests, it missed measured formation enthalpies by 0.06 eV per atom and volumes by 1.6% on average. Its competing phases and elements may have used any of our builds. Put on one zero, their energies agreed within 0.13 meV per atom in nine of ten, but about one magnetic run in fifty ended in another state."}, "notes": ["A learned potential took the relaxation's first steps, and DFT finished it. No distortion of lower symmetry was looked for, except any that an order of spins or orbitals brings, so the crystal may be unstable against one.", "The hull is built from a list of measured and predicted phases of these elements, in the same method. Most of those were relaxed by a learned potential and then loosely by DFT, which in a few left the potential's cell as it was.", "The states at the Fermi level are averaged over about 0.1 eV.", "A label such as S1 counts that element's sites, in the structure's order.", "Our list of phases has no other structure of this formula, so none was compared.", "r²SCAN puts Eu's filled 4f levels too high, which narrows the gap of a compound of divalent Eu or closes it, and its volume can be 5% too small.", "r²SCAN can choose the wrong magnetic order in a metal."], "caution": "Some of these results are doubtful; see the notes after them.", "structure": {"cell": {"a": 3.88, "c": 9.635}, "sites": [["Eu", "1a", 0, 0, 0], ["Lu", "2d", "1/3", "2/3", 0.3431], ["S", "1b", 0, 0, 0.5], ["S", "2d", "1/3", "2/3", 0.8127]], "relaxed_in": "r²SCAN", "before_relaxation": {"source": "a calculated one from the Open Quantum Materials Database", "space_group": "P-3m1", "cell": {"a": 3.885, "c": 9.622}, "sites": [["Eu", "1a", 0, 0, 0], ["Lu", "2d", "1/3", "2/3", 0.3446], ["S", "1b", 0, 0, 0.5], ["S", "2d", "1/3", "2/3", 0.8141]]}}, "values": {"formation_energy_eV_per_atom": -2.213, "energy_above_hull_meV_per_atom": 5, "cohesive_energy_eV_per_atom": 5.5, "band_gap_eV": 0.0, "states_at_fermi_level_per_eV_per_atom": 0.35, "unenhanced_sommerfeld_coefficient_mJ_per_K2_per_mol_of_atoms": 0.82, "density_g_per_cm3": 7.9, "volume_Å3_per_atom": 20.94, "magnetic_order": "ferromagnetic", "kind_of_order_is_decided_in_this_method": false, "net_moment_μB_per_formula_unit": 7.04, "dimensions_of_bonding": 3, "is_polar": false, "nearest_neighbours_Å": {"Lu–S": 2.7, "Eu–S": 2.88}, "neighbours": {"Eu": "6 S at 2.88 Å [EuS₆ octahedron, angles 85 to 95°]", "Lu": "6 S at 2.70 Å [LuS₆ octahedron]", "S1": "6 Lu at 2.70 Å", "S2": "3 Lu at 2.70 Å and 3 Eu at 2.88 Å"}, "shortest_distances_of_other_pairs_Å": {"Lu–Lu": 3.76, "Eu–Eu": 3.88, "Eu–Lu": 3.99}, "lowest_mixture_of_other_formulas": [{"formula": "EuLuS2", "space_group": "R-3m", "share_of_atoms": 0.667, "formation_energy_eV_per_atom": -2.292, "structure_is_from": "Alexandria"}, {"formula": "LuS", "space_group": "Fm-3m", "share_of_atoms": 0.333, "formation_energy_eV_per_atom": -2.068, "structure_is_from": "the Materials Project"}], "energy_above_that_mixture_meV_per_atom": 5}, "notes_on_the_results": {"notes": ["Through its 6 S, Eu shares edges with 6 Eu and 6 Lu, and corners with 6 Lu. Through its 6 S, Lu shares edges with 3 Eu and 9 Lu, and corners with 3 Eu and 3 Lu (Lu–S–Lu 180°).", "The formation energy is relative to distorted bcc Eu (antiferromagnetic in r²SCAN), hcp Lu (ferromagnetic in r²SCAN, unlike the real metal; the moments lower that metal by about 25 meV per Lu atom) and orthorhombic S₈.", "The relaxed crystal is itself among the listed phases, one from OQMD.", "The magnetic order is undecided, since the lowest states are too close to rank with confidence."]}, "run_times": {"relaxation_and_ground_state": ["The learned potential PET-OMat, first guess at the structure, which DFT may not use (6 atoms): 8 s on 4 vCPUs (Intel Xeon).", "r²SCAN single point, 8 runs (spin-polarised): from 4 s to 23 s (both of those: 6 atoms, 144 k-points, light settings) on 4 vCPUs, summing to 1.8 min.", "r²SCAN single point, 3 runs (spin-polarised): from 7 s (12 atoms, 200 k-points, light settings) to 26 s (24 atoms, 144 k-points, light settings) on 16 vCPUs (AMD EPYC), summing to 41 s.", "r²SCAN relaxation (6 atoms, 400 k-points, spin-polarised, 5 steps): 18 s on 4 vCPUs (Intel Xeon 6975P-C).", "r²SCAN relaxation (12 atoms, 576 k-points, spin-polarised, 4 steps): 14 s on 16 vCPUs (AMD EPYC).", "r²SCAN single point, 2 runs (spin-polarised, light settings): 19 s (6 atoms, 256 k-points) and 23 s (12 atoms, 200 k-points) on 4 vCPUs (Intel Xeon).", "r²SCAN single point, 5 runs (spin-polarised): from 12 s (12 atoms, 128 k-points, light settings) to 72 s (24 atoms, 288 k-points) on 16 vCPUs, summing to 2.5 min.", "r²SCAN single point with band energies (6 atoms, 1,152 k-points, bands at 235 k-points, spin-polarised): 35 s on 4 vCPUs (AMD EPYC 9R45).", "Together these used 68 vCPU-minutes."]}}